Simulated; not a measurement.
{"formula": "HfZn2Al3", "space_group": "Cmmm", "property": "electric field gradients and quadrupole couplings", "method": {"name": "r²SCAN", "program": "dft", "known_error": "In our tests on 74 crystals, 83 quadrupole couplings of various elements lay typically 10% from the measured ones, and within 25% four times in five, though small ones can be far off."}, "notes": ["The gradients are for atoms at rest. Vzz is the tensor's principal value of largest size. A coupling is the size of eQVzz/h, for the isotope's tabulated quadrupole moment Q (Stone, IAEA, INDC(NDS)-0833, 2021). A site's number counts its element's sites in the structure's order.", "Spin–orbit coupling is left out, which can move the gradients at and beside Hf. In our tests it moved some heavy elements' by next to nothing, and Bi's in Bi₂Se₃ by over half."], "caution": "Some of these results are doubtful; see the notes after them.", "structure": {"cell": {"a": 3.986, "b": 12.167, "c": 3.967}, "sites": [["Hf", "2a", 0, 0, 0], ["Zn", "4i", 0, 0.3284, 0], ["Al", "2c", 0.5, 0, 0.5], ["Al", "4j", 0, 0.1709, 0.5]], "relaxed_in": "r²SCAN", "starting_structure": "a calculated one from the Alexandria database"}, "values": {"sites": {"Hf": {"Vzz_1e21_V_per_m2": -2.1, "asymmetry": 0.33, "isotope": "177Hf", "quadrupole_coupling_size_MHz": 171, "highest_NQR_line_MHz": 36.3}, "Zn": {"Vzz_1e21_V_per_m2": -1.59, "asymmetry": 0.33, "isotope": "67Zn", "quadrupole_coupling_size_MHz": 4.68, "highest_NQR_line_MHz": 1.38}, "Al1": {"Vzz_1e21_V_per_m2": 4.0, "asymmetry": 0.15, "Vzz_axis": "along b", "isotope": "27Al", "quadrupole_coupling_size_MHz": 14.2, "highest_NQR_line_MHz": 4.24}, "Al2": {"Vzz_1e21_V_per_m2": -1.54, "asymmetry": 0.7, "Vzz_axis": "along b", "isotope": "27Al", "quadrupole_coupling_size_MHz": 5.45, "highest_NQR_line_MHz": 1.51}}}, "ground_state": {"method": "r²SCAN", "program": "dft", "energy_above_hull_meV_per_atom": 64, "magnetic_order": "none"}, "notes_on_the_results": {"notes": ["By Löwdin's projections, Al1's p orbital along the axis of Vzz holds 0.64 electrons, and the two across it 0.85 each on average; Al2's p orbital along the axis of Vzz holds 0.87 electrons, and the two across it 0.92 each on average. These counts move charge from anions to cations, so they compare only between sites with like neighbours, and to about 0.03 electron. In our tests such counts followed large changes of a gradient, but not always those of about 10%.", "At Hf and Zn, a coarser mesh of k-points may change the gradient by up to a quarter, or by 0.04 × 10²¹ V/m² where it is small."]}, "run_times": {"this_property": ["r²SCAN single point with electric field gradients (6 atoms, 4,200 k-points): 15 s on 16 vCPUs (AMD EPYC).", "r²SCAN single point with electric field gradients (6 atoms, 1,920 k-points): 24 s on 4 vCPUs (AMD EPYC).", "r²SCAN single point (6 atoms, 972 k-points): 17 s on 4 vCPUs (AMD EPYC).", "Together these used 6.7 vCPU-minutes."]}}